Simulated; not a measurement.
{"formula": "KInPuCl5", "space_group": "P-1", "property": "relaxed structure and formation energy", "method": {"name": "r²SCAN+U (U = 1 eV on Pu)", "program": "dft", "known_error": "On 18 oxides and halides of Np and Pu in our tests, each left out of the fit of its elements' energies, it missed measured formation enthalpies by 0.04 eV per atom on average, but, partly against estimated enthalpies, it put some halides 0.05 to 0.27 too low."}, "notes": ["A learned potential took the relaxation's first steps, and DFT finished it. No distortion of lower symmetry was looked for, except any that an order of spins or orbitals brings, so the crystal may be unstable against one.", "The values with spin–orbit coupling rest on a further run, with no atom moved and the spins started along c. All the others leave it out.", "The hull is built from a list of measured and predicted phases of these elements, in the same method. Most of those were relaxed by a learned potential and then loosely by DFT, which in a few left the potential's cell as it was.", "The energies of the metals with a U, and of O₂, F₂ and Cl₂, each have a shift that is fitted to measured formation enthalpies.", "The density takes Pu's mass number as 244.", "A label such as Pu1 counts that element's sites, in the structure's order.", "The formation energy is relative to bcc K, tetragonal In, Pu's fitted energy and Cl₂'s fitted energy.", "Our list of phases has no other structure of this formula, so none was compared.", "The moments on plutonium are the spins alone, without the orbital moment, which opposes the spin and is usually as large or larger. The real moments on plutonium, and their order, may be quite different, or they may vanish. With five 5f electrons plutonium's real moment is about 1 μB at most, and with six it is zero, so a larger spin here doesn't mean a larger real moment.", "Plutonium has no stable isotope, so this crystal is radioactive.", "The formation energy isn't corrected for spin–orbit coupling.", "In our tests on NpO₂ and PuO₂, the gap in r²SCAN+U was 0.9 to 1.4 eV too narrow (against the measured gaps in McCleskey et al., J. Appl. Phys. 113, 013515, 2013).", "With spin–orbit coupling a gap in r²SCAN+U is usually too narrow, so it needn't be nearer the real one than the gap without.", "r²SCAN+U can choose the wrong magnetic order, or give one to a crystal that really has none."], "caution": "Some of these results are doubtful; see the notes after them.", "structure": {"cell": {"a": 7.384, "b": 7.909, "c": 10.812, "alpha": 111.65, "beta": 90.01, "gamma": 111.13}, "sites": [["K", "2i", 0.3078, 0.6675, 0.1615], ["In", "2i", 0.3232, 0.6377, 0.6772], ["Pu", "1a", 0, 0, 0], ["Pu", "1b", 0, 0, 0.5], ["Cl", "2i", 0.0879, 0.677, 0.4254], ["Cl", "2i", 0.1071, 0.6853, 0.912], ["Cl", "2i", 0.1043, 0.0265, 0.2576], ["Cl", "2i", 0.3705, 0.2578, 0.0296], ["Cl", "2i", 0.37, 0.2624, 0.6174]], "relaxed_in": "r²SCAN+U (U = 1 eV on Pu)", "before_relaxation": {"source": "a calculated one from the Alexandria database", "space_group": "P-1", "cell": {"a": 7.456, "b": 8.317, "c": 10.615, "alpha": 109.95, "beta": 90.18, "gamma": 113.24}, "sites": [["K", "2i", 0.297, 0.6564, 0.1571], ["In", "2i", 0.3313, 0.6255, 0.6654], ["Pu", "1a", 0, 0, 0], ["Pu", "1b", 0, 0, 0.5], ["Cl", "2i", 0.0865, 0.6995, 0.4443], ["Cl", "2i", 0.1094, 0.7088, 0.9028], ["Cl", "2i", 0.1161, 0.0026, 0.251], ["Cl", "2i", 0.3667, 0.2656, 0.0314], ["Cl", "2i", 0.3737, 0.258, 0.6119]]}}, "values": {"formation_energy_eV_per_atom": -2.018, "energy_above_hull_meV_per_atom": 47, "band_gap_eV": 1.91, "gap_is_direct": true, "least_direct_gap_eV": 1.91, "density_g_per_cm3": 3.53, "volume_Å3_per_atom": 33.81, "magnetic_order": "ferromagnetic", "kind_of_order_is_decided_in_this_method": false, "net_moment_μB_per_formula_unit": 5.0, "band_gap_with_spin_orbit_eV": 1.78, "dimensions_of_bonding": 3, "is_polar": false, "nearest_neighbours_Å": {"Pu–Cl": 2.69, "In–Cl": 2.94, "K–Cl": 3.12}, "neighbours": {"K": "7 Cl at 3.12 to 3.51 Å", "In": "4 Cl (3 at 2.94 to 3.03 and 1 at 3.40 Å) [InCl₄, all to one side, with angles of 68 to 117°; 1 more Cl at 3.54 Å]", "Pu1 and Pu2": "6 Cl at 2.69 to 2.80 Å [PuCl₆ octahedron, angles 84 to 96°]", "Cl1": "1 Pu at 2.70 Å, 2 In at 3.03 and 3.40 Å and 1 K at 3.27 Å", "Cl2": "1 Pu at 2.72 Å, 1 In at 2.98 Å and 2 K at 3.15 and 3.16 Å", "Cl3": "2 Pu at 2.79 and 2.80 Å (150° apart) and 1 K at 3.51 Å", "Cl4": "1 Pu at 2.69 Å and 2 K at 3.19 and 3.23 Å", "Cl5": "1 Pu at 2.71 Å, 1 In at 2.94 Å and 1 K at 3.12 Å"}, "lowest_mixture_of_other_formulas": [{"formula": "In2PuCl5", "space_group": "Pnma", "share_of_atoms": 0.5, "formation_energy_eV_per_atom": -1.728, "structure_is_from": "Alexandria"}, {"formula": "K2PuCl5", "space_group": "Pnma", "share_of_atoms": 0.5, "formation_energy_eV_per_atom": -2.403, "structure_is_from": "the Materials Project"}], "energy_above_that_mixture_meV_per_atom": 47}, "notes_on_the_results": {"notes": ["Through its 4 Cl, In shares edges with 1 In and 1 Pu, and corners with 2 Pu. Through its 6 Cl, Pu1 shares corners with 2 In and 2 Pu (Pu–Cl–Pu 150°). Through its 6 Cl, Pu2 shares edges with 2 In, and corners with 2 In and 2 Pu (Pu–Cl–Pu 150°). That count leaves out K.", "The magnetic order is undecided, since the lowest states are too close to rank with confidence.", "Occupations of the f shells' natural orbitals, out of 1 for each spin, with U = 1 eV on Pu: Pu1, majority 1.00, 0.99 × 4, 0.08, 0.06 and minority 0.05, 0.04, 0.03, 0.02, 0.01 × 2, 0.00; Pu2, majority 1.00, 0.99 × 4, 0.08, 0.06 and minority 0.05, 0.04, 0.03, 0.02 × 2, 0.01, 0.00. These 5f orbitals are found without spin–orbit coupling, which would mix them, so the real states are combinations of them.", "The electrons with a U may settle in several states, and this is the lowest that a search found in this cell.", "The band gap is direct, at Γ. Both edges of the gap belong to the majority spin. The conduction bands are as low at the zone-boundary point k = (0, 0.5, 0), to within 0.01 eV. Here k is in the reciprocal axes of the conventional cell."]}, "run_times": {"relaxation_and_ground_state": ["The learned potential PET-OMat, first guess at the structure, which DFT may not use (16 atoms): 11 s on 4 vCPUs (AMD EPYC).", "r²SCAN+U single point, 13 runs (spin-polarised): from 25 s (16 atoms, 18 k-points, light settings) to 86 s (32 atoms, 9 k-points, light settings) on 16 vCPUs, summing to 11 min.", "r²SCAN+U single point, 5 runs (16 atoms, 12 k-points, spin-polarised, light settings): 58 to 97 s each on 4 vCPUs (Intel Xeon), summing to 7.2 min.", "r²SCAN+U search for the lowest filling of the orbitals, 2 runs (16 atoms, 8 k-points, spin-polarised, light settings): 99 s to 3.6 min each on 4 vCPUs (Intel Xeon).", "r²SCAN+U relaxation, 5 runs (spin-polarised): from 5.8 min (16 atoms, 80 k-points, 2 steps) to 18 min (16 atoms, 18 k-points, 21 steps) on 16 vCPUs (Intel Xeon), summing to 46 min.", "r²SCAN+U single point with band energies, 3 runs (16 atoms, spin-polarised): from 51 s (12 k-points, bands at 17 k-points) to 2.8 min (80 k-points, bands at 37 k-points) on 16 vCPUs (Intel Xeon), summing to 6.4 min.", "r²SCAN+U+SOC single point with band energies, 2 runs (16 atoms, 12 k-points): 4.7 min (bands at 17 k-points) and 43 min (with a search for the band edges over many further k-points) on 16 vCPUs (Intel Xeon).", "Together these used 31 vCPU-hours."]}}